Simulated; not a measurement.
{"formula": "Ti2NiZn", "space_group": "P4mm", "property": "relaxed structure and formation energy", "method": {"name": "r²SCAN", "program": "dft", "known_error": "On alloys and other crystals with few anions or none in our tests, it missed measured formation enthalpies by 0.05 eV per atom and volumes by 1.5% on average. Its competing phases and elements may have used any of our builds. Put on one zero, their energies agreed within 0.13 meV per atom in nine of ten, but about one magnetic run in fifty ended in another state."}, "notes": ["A learned potential took the relaxation's first steps, and DFT finished it. No distortion of lower symmetry was looked for, except any that an order of spins or orbitals brings, so the crystal may be unstable against one.", "The hull is built from a list of measured and predicted phases of these elements, in the same method. Most of those were relaxed by a learned potential and then loosely by DFT, which in a few left the potential's cell as it was.", "In our tests the cohesive energies of 22 transition metals missed by 0.4 eV per atom on average, and a compound carries its elements' errors in proportion.", "The states at the Fermi level are averaged over about 0.1 eV.", "A label such as Ti1 counts that element's sites, in the structure's order.", "The formation energy is relative to ω-Ti (lower in r²SCAN than its usual form), ferromagnetic fcc Ni and hcp Zn.", "Our list of phases has no other structure of this formula, so none was compared.", "This is the lowest state found from eight collinear starts."], "values": {"formation_energy_eV_per_atom": -0.286, "energy_above_hull_meV_per_atom": 46, "cohesive_energy_eV_per_atom": 4.16, "band_gap_eV": 0.0, "states_at_fermi_level_per_eV_per_atom": 0.65, "unenhanced_sommerfeld_coefficient_mJ_per_K2_per_mol_of_atoms": 1.52, "density_g_per_cm3": 6.4, "volume_Å3_per_atom": 14.25, "magnetic_order": "none", "dimensions_of_bonding": 3, "is_polar": true, "nearest_neighbours_Å": {"Ni–Zn": 2.53, "Ti–Ni": 2.56, "Ti–Zn": 2.73}, "neighbours": {"Ti1": "4 Zn at 2.73 Å, 8 Ti (4 at 2.79 and 4 at 3.03 Å) and 1 Ni at 3.04 Å", "Ti2": "4 Ni at 2.56 Å, 1 Zn at 2.75 Å and 8 Ti (4 at 2.79 and 4 at 3.03 Å)", "Ni": "4 Zn at 2.53 Å, 5 Ti (4 at 2.56 and 1 at 3.04 Å) and 4 Ni at 3.03 Å", "Zn": "4 Ni at 2.53 Å, 5 Ti (4 at 2.73 and 1 at 2.75 Å) and 4 Zn at 3.03 Å"}, "lowest_mixture_of_other_formulas": [{"formula": "TiNi", "space_group": "Cmcm", "share_of_atoms": 0.5, "formation_energy_eV_per_atom": -0.4, "structure_is_from": "the Materials Project"}, {"formula": "TiZn", "space_group": "P4/mmm", "share_of_atoms": 0.5, "formation_energy_eV_per_atom": -0.263, "structure_is_by_analogy": true}], "energy_above_that_mixture_meV_per_atom": 46}, "structure": {"cell": {"a": 3.027, "c": 6.222}, "sites": [["Ti", "1a", 0, 0, 0], ["Ti", "1b", 0.5, 0.5, 0.2867], ["Ni", "1a", 0, 0, 0.5119], ["Zn", "1b", 0.5, 0.5, 0.7284]], "relaxed_in": "r²SCAN", "before_relaxation": {"source": "a calculated one from the Alexandria database", "space_group": "P4mm", "cell": {"a": 3.049, "c": 6.278}, "sites": [["Ti", "1a", 0, 0, 0], ["Ti", "1b", 0.5, 0.5, 0.2832], ["Ni", "1a", 0, 0, 0.5058], ["Zn", "1b", 0.5, 0.5, 0.7274]]}}, "notes_on_the_results": {"notes": ["The relaxed crystal is itself among the listed phases, one from Alexandria."]}, "run_times": {"relaxation_and_ground_state": ["The learned potential PET-OMat, first guess at the structure, which DFT may not use (4 atoms): 9 s on 4 vCPUs (AMD EPYC).", "r²SCAN single point, 10 runs: from 7 s (4 atoms, 144 k-points, spin-polarised) to 20 s (8 atoms, 256 k-points, spin-polarised, light settings) on 4 vCPUs (AMD EPYC), summing to 2.3 min.", "r²SCAN single point, 2 runs (8 atoms, 1,944 k-points, spin-polarised): 37 to 48 s each on 16 vCPUs (AMD EPYC).", "r²SCAN relaxation (4 atoms, 648 k-points, 6 steps): 12 s on 4 vCPUs (AMD EPYC).", "r²SCAN relaxation, 2 runs (4 atoms): 14 s (3,584 k-points, 5 steps) and 16 s (3,888 k-points, 6 steps) on 16 vCPUs (AMD EPYC).", "r²SCAN single point with band energies (4 atoms, 810 k-points, bands at 325 k-points): 11 s on 4 vCPUs (AMD EPYC).", "Together these used 42 vCPU-minutes."]}}